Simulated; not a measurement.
{"formula": "InGeNbO6", "space_group": "P4_2nm", "property": "dielectric response", "method": {"name": "r²SCAN perturbation theory, at 0 K", "program": "dft", "known_error": "In our tests against measurements, in r²SCAN, electronic permittivities under 5, in transition metals' compounds, were typically 10% off (4 crystals), and static ones from 20 to 40 were 16% off (20, mostly measured at room temperature)."}, "notes": ["The indices and the reflectance, at normal incidence, hold well below the gap and above the vibrations, and the polarisability is by Clausius and Mossotti's relation. A single permittivity is a mean over directions, and the single index and the reflectance follow from the mean electronic permittivity. The principal indices are listed lowest first, and the birefringence is their spread.", "Tensors have x along a and y in the plane of a and b, and a Born tensor is that of the atom at its site's listed position, with a row for each direction of the field. An element's sites are numbered in the structure's order.", "The listed frequencies are harmonic, at Γ and transverse, with each degenerate set given once. Stability away from Γ wasn't calculated.", "The static permittivity is for a cell that keeps its shape, so it leaves out any part from a piezoelectric strain.", "The remaining notes are on the crystal's structure and ground state.", "The gap in r²SCAN is typically 20 to 30% too narrow, by our tests."], "caution": "Some of these results are doubtful; see the notes after them.", "structure": {"cell": {"a": 4.687, "c": 9.209}, "sites": [["In", "2a", 0, 0, 0], ["Ge", "2a", 0, 0, 0.3312], ["Nb", "2a", 0, 0, 0.6699], ["O", "4c", 0.1794, 0.1794, 0.4915], ["O", "4c", 0.1988, 0.1988, 0.1831], ["O", "4c", 0.2131, 0.2131, 0.8165]], "relaxed_in": "r²SCAN", "starting_structure": "a calculated one from the Alexandria database"}, "values": {"static_permittivity": 22.2, "electronic_permittivity": 4.85, "ionic_permittivity": 17.4, "refractive_index": 2.2, "principal_refractive_indices": [2.172, 2.172, 2.261], "birefringence": 0.089, "reflectance_below_the_gap": 0.141, "electronic_polarisability_Å3_per_formula_unit": 13.6, "static_permittivity_tensor": [[23.9, 0, 0], [0, 23.9, 0], [0, 0, 19.0]], "electronic_permittivity_tensor": [[4.72, 0, 0], [0, 4.72, 0], [0, 0, 5.11]], "born_charges_e": [{"site": "In", "mean": 3.6, "tensor": [[3.46, -0.37, 0], [-0.37, 3.46, 0], [0, 0, 3.87]]}, {"site": "Ge", "mean": 4.78, "tensor": [[4.71, -0.62, 0], [-0.62, 4.71, 0], [0, 0, 4.91]]}, {"site": "Nb", "mean": 6.84, "tensor": [[6.65, -0.72, 0], [-0.72, 6.65, 0], [0, 0, 7.2]]}, {"site": "O1", "mean": -2.46, "tensor": [[-2.06, -0.7, 0.53], [-0.7, -2.06, 0.53], [0.42, 0.42, -3.26]]}, {"site": "O2", "mean": -2.61, "tensor": [[-2.97, -1.54, 0.2], [-1.54, -2.97, 0.2], [0.09, 0.09, -1.87]]}, {"site": "O3", "mean": -2.54, "tensor": [[-2.38, -1.06, -0.78], [-1.06, -2.38, -0.78], [-0.83, -0.83, -2.86]]}], "infrared_active_frequencies_cm-1": [86, 118, 187, 249, 256, 260, 288, 297, 316, 334, 378, 413, 455, 489, 519, 529, 531, 537, 621, 633, 713, 803], "permittivity_that_each_adds": [0.0, 0.14, 1.05, 2.22, 5.73, 0.21, 1.47, 0.28, 0.0, 0.51, 3.77, 0.04, 0.09, 0.5, 0.1, 0.0, 0.01, 0.83, 0.01, 0.42, 0.01, 0.01], "other_optical_frequencies_cm-1": [131, 148, 189, 258, 265, 284, 319, 433, 445, 498, 524, 632, 678, 724, 828], "highest_polar_longitudinal_frequency_cm-1": 814}, "ground_state": {"method": "r²SCAN", "program": "dft", "energy_above_hull_meV_per_atom": 67, "magnetic_order": "none"}, "notes_on_the_results": {"notes": ["The k-mesh may be coarse for the vibrations. It wasn't refined further, since a small error in their forces would change the static permittivity by under 4%.", "Of the 17.4 that the ions add to the mean permittivity, 5.73 comes from the vibration at 256 cm⁻¹ (kinetic energy 57% Nb and 40% O), 3.77 from that at 378 cm⁻¹ (64% O and 31% Ge) and 2.22 from that at 249 cm⁻¹ (70% O and 25% Ge). The lowest vibration that adds 0.1 or more is at 118 cm⁻¹ (40% In, 40% Ge and 11% Nb), and adds 0.14. The polar vibrations' mean frequency, weighted by what each adds and taken over inverse squares, is 278 cm⁻¹.", "The lowest optical vibration's kinetic energy is 43% In and 43% Nb, and the highest one's 98% O."]}, "run_times": {"this_property": ["r²SCAN DFPT Γ-point phonons, permittivity and Born charges with their ground state (18 atoms, 64 k-points, further k-points of its own for the field's response): 58 s on 16 vCPUs (Intel Xeon)."]}}